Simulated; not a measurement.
{"formula": "Ba3Ca", "space_group": "P2/m", "property": "Bader charges", "method": {"name": "r²SCAN, with Bader's analysis of the density", "program": "our DFT code", "known_error": "In our tests on over 100 crystals, our DFT code's and VASP's mean charges of an element differed by 0.01 e in the median, and by about 0.3 e at most, in perchlorates, where our DFT code's match a calculation with all the electrons."}, "notes": ["A Bader charge is not an oxidation state: in a salt it's usually smaller, and in an alloy it also counts how the atoms share the space.", "Our own script averages the atoms' charges, and gives any maximum of the density on a bond between two like atoms of a non-metal or metalloid to those atoms.", "Electrons between the atoms, as in an electride, count as an atom's unless the density has a maximum there."], "caution": "The crystal's structure or ground state is in some doubt; see the notes after the results.", "structure": {"cell": {"a": 4.245, "b": 6.843, "c": 8.298, "beta": 102}, "sites": [["Ba", "1a", 0, 0, 0], ["Ba", "2n", 0.2308, 0.5, 0.7432], ["Ca", "1g", 0.5, 0, 0.5]], "relaxed_in": "r²SCAN", "starting_structure": "a calculated one from the Alexandria database"}, "values": {"mean_charges_e": {"Ba": 0.2, "Ca": -0.59}, "mean_basin_volumes_Å3": {"Ba": 56.6, "Ca": 65.9}}, "ground_state": {"method": "r²SCAN", "program": "our DFT code", "energy_above_hull_meV_per_atom": 6, "magnetic_order": "antiferromagnetic"}, "notes_on_the_results": {"notes": ["The remaining notes are on the crystal's structure and ground state.", "Only some starts reach its moments, and DFT often gives such a metal moments that the real one lacks, so this one's may not be real."]}, "run_times": {"this_property": ["Our DFT code, r²SCAN single point with Bader charges, 2 runs (8 atoms, 198 k-points, spin-polarised): 1.7 to 3.4 min each on 16 vCPUs (AMD EPYC)."]}}